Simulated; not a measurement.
{"formula": "RbBaCl3", "space_group": "R3c", "property": "refractive index and optical absorption", "method": {"name": "r²SCAN+rVV10 by independent particles, moved to HSE06's gap, without excitons, local fields, phonons or spin–orbit coupling", "program": "dft", "known_error": "In our tests on 54 crystals with direct gaps over 1.2 eV, it missed the refractive index measured below the gap by 3% on average, while Abbe numbers were about a quarter too high, and absorption near the edge was often only half the measured."}, "notes": ["The onsets rest on HSE06's gap, which is too narrow in such halides, and leave out excitons, which lower a real edge and so take back part of that error. In our tests on five, that gap lay from 1.5 eV under the measured edge of absorption to 0.3 above it.", "The remaining notes are on the crystal's structure and ground state.", "The gap of a halide in r²SCAN+rVV10 is typically 25 to 35% too narrow, by our tests."], "values": {"refractive_index_at_long_wavelengths": 1.58, "electronic_permittivity": 2.48, "refractive_index_at_589_nm": 1.59, "refractive_index_at_589_nm_by_polarisation": {"across c": 1.6, "along c": 1.59}, "birefringence_at_long_wavelengths": 0.01, "birefringence_at_589_nm": 0.011, "abbe_number": 46, "onset_of_direct_absorption_at_1_per_μm_eV": 6.55, "onset_above_band_gap_eV": 0.04, "onset_of_direct_absorption_at_10_per_μm_eV": 7.3, "direct_absorption_at_589_nm_per_μm": 0, "efficiency_of_an_ideal_solar_cell_0.5_μm_thick_by_direct_absorption_percent": 0.0}, "structure": {"cell": {"a": 8.094, "c": 19.998}, "sites": [["Rb", "6a", 0, 0, 0], ["Ba", "6a", 0, 0, 0.2205], ["Cl", "18b", 0.0645, 0.3641, 0.287]], "relaxed_in": "r²SCAN+rVV10", "starting_structure": "a calculated one from the Alexandria database"}, "ground_state": {"method": "r²SCAN+rVV10", "program": "dft", "energy_above_hull_meV_per_atom": 88, "magnetic_order": "none"}, "notes_on_the_results": {"notes": ["Every transition is moved up by 0.82 eV, which makes the least direct gap 6.51 eV, as in HSE06. That is also its band gap.", "The transition across r²SCAN+rVV10's least direct gap, at Γ, is allowed: its Kane energy 2|p|²/m is 1.47 eV, as a mean over polarisations (0.00 across c and 4.4 along c). Another strong transition lies only 0.06 eV higher, and isn't counted.", "The polarisations' onsets lie close together: their spread, from where one reaches 1 per μm to where all do, is 0.03 eV.", "Up to 14 eV, the mean ε₂, smoothed by 0.1 eV, has peaks of 4.0 at 8.0 eV, 3.1 at 9.6 eV and 2.8 at 10.3 eV."]}, "run_times": {"this_property": ["HSE06 single point with band energies (10 atoms, 16 k-points, bands at 4 k-points): 17 s on 16 vCPUs (Intel Xeon).", "r²SCAN+rVV10 single point with independent-particle optics (10 atoms, 4×4×4 k-mesh, 120 bands, k·p interpolation between the k-points): 54 s on 4 vCPUs (Intel Xeon).", "r²SCAN+rVV10 single point with independent-particle optics (10 atoms, 4×4×4 k-mesh, 1 k-point for the optics, 49 empty bands): 43 s on 4 vCPUs (Intel Xeon).", "Together these used 11 vCPU-minutes."]}}